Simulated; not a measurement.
{"formula": "AgMg2InSe4", "space_group": "Cm", "property": "point defect", "of": {"defect": "Tb on Ag's site"}, "method": {"name": "HSE06 supercell at one k-point, with the atoms held where r²SCAN+rVV10 left them after a search in PBEsol, and corrected for its size, with the 4f electrons of Tb held in the core, as many as Tb³⁺ has", "program": "VASP 6.6.1, with our DFT code for the band gap and the permittivities, and pydefect 0.10.1 for the correction", "known_error": "This sort of defect wasn't checked systematically, but donors' levels deeper than 0.1 eV were 0.3 eV from measured ones on average, and anion vacancies' 0.5 eV; any level at which the 4f shell of Tb gains or loses an electron is missing, and so is any charge that needs one."}, "notes": ["Charges from +2 to 0 were calculated, in a supercell of 48 atoms whose images lie 10.1 Å apart. There, at one mean-value k-point, away from Γ, VASP relaxed eleven defect structures with PBEsol, and then, with r²SCAN+rVV10, the best at each charge that the defect held. A relaxation stops, often at its first step in the second functional, once it is predicted to gain under 4 meV more in the first or 8 meV in the second, and that gain is counted. One that runs out of steps may have up to 50 meV left. The size correction (after Kumagai and Oba) uses a static permittivity of 8.3 to 9.8 by axis.", "Only the nearest neighbours are listed, so longer bonds may be left out.", "A shallow level's depth isn't the hybrid's own, since the model takes its mass and permittivity from the study in r²SCAN.", "The remaining notes are on the crystal's structure and ground state.", "r²SCAN+rVV10 puts Cu's and Ag's filled d levels too high, so such a compound's gap is typically 0.6 to 1.1 eV too narrow, and can close."], "caution": "Some of these results are doubtful; see the notes after them.", "structure": {"cell": {"a": 15.444, "b": 4.238, "c": 7.34, "beta": 117.11}, "sites": [["Ag", "2a", 0, 0, 0], ["Mg", "2a", 0.2277, 0, 0.5757], ["Mg", "2a", 0.7388, 0, 0.0929], ["In", "2a", 0.4761, 0, 0.52], ["Se", "2a", 0.1876, 0, 0.2022], ["Se", "2a", 0.413, 0, 0.7843], ["Se", "2a", 0.6687, 0, 0.6945], ["Se", "2a", 0.9296, 0, 0.2799]], "relaxed_in": "r²SCAN+rVV10", "starting_structure": "a calculated one, made by putting other elements into a structure from the Materials Project or the Crystallography Open Database and relaxing it with the learned potential PET-OMat"}, "values": {"host_band_gap_eV": 1.16, "stable_charges": [2, 1, 0], "further_charges_may_be_stable": true, "transition_levels": [{"charges": "+2/+1", "above_valence_band_eV": 1.05, "below_conduction_band_eV": 0.11, "kind": "shallow donor"}, {"charges": "+1/0", "above_valence_band_eV": 1.13, "below_conduction_band_eV": 0.03, "kind": "shallow donor"}]}, "ground_state": {"method": "r²SCAN+rVV10", "program": "our DFT code", "energy_above_hull_meV_per_atom": 36, "magnetic_order": "none"}, "notes_on_the_results": {"notes": ["VASP then ran HSE06 on three of the defect's structures and on the perfect cell, with the atoms held. Those are the states that were stable in r²SCAN or might become so, and the hybrid hasn't tested any other charge. The valence-band top is the perfect cell's highest level, moved by r²SCAN's step from its k-point to the true top, and the gap of 1.2 eV is HSE06's by our DFT code.", "As the Fermi level rises through the gap, the defect's charge goes from +2 to +1, then 0. (+2/+1) is shallow: no deeper state of its electron was found, and a hydrogen-like model with a calculated band mass of 0.16 free-electron masses binds it by roughly 0.11 eV. (+1/0) is shallow: no deeper state of its electron was found, and a hydrogen-like model with a calculated band mass of 0.16 free-electron masses binds it by roughly 0.027 eV. No negative state was found to be stable in the gap.", "Counting from the valence-band top, the study from r²SCAN+rVV10's energies, in the same gap, has (+2/+1) at 1.00 eV; (+1/0) not settled. That study's energy at a charge of +1 isn't plain r²SCAN's, whose self-interaction tends to spread a carrier. The trapped electron's energy is taken from its orbital, as calculated in the same structure without that carrier. Not all of that study's levels are settled.", "At a charge of +2, it has 4 Se at 2.72 to 2.75 Å, where Ag had 4 Se at 2.58 to 2.73 Å, and lies 0.3 Å off the site.", "The 4f electrons of Tb are held in the core, so any band edge, level or trapping that they would bring is left out. No run was made at a negative charge, since the search stops where PBEsol shows no level of the defect's own for more electrons, so such a state isn't ruled out."]}, "run_times": {"this_property": ["Our DFT code, r²SCAN single point, 2 runs (8 atoms): 10 s (48 k-points) and 22 s (200 k-points) on 4 vCPUs (AMD EPYC).", "Our DFT code, r²SCAN single point with band energies (8 atoms, 120 k-points, bands at 146 k-points): 12 s on 16 vCPUs (AMD EPYC).", "Our DFT code, r²SCAN single point with band energies (8 atoms, 120 k-points, bands at 21 k-points): 20 s on 4 vCPUs (AMD EPYC).", "Our DFT code, HSE06 single point with band energies (8 atoms, 80 k-points, bands at 1 k-point): 86 s on 16 vCPUs (AMD EPYC).", "Our DFT code, r²SCAN single point with band energies (8 atoms, 108 k-points, bands at 4 k-points): 17 s on 4 vCPUs (AMD EPYC).", "Our DFT code, r²SCAN DFPT Γ-point phonons, permittivity and Born charges with their ground state (8 atoms, 200 k-points, further k-points of its own for the field's response): 2.0 min on 16 vCPUs (AMD EPYC).", "pydefect, finite-size charge corrections, 17 runs: 2 to 4 s each on 4 vCPUs (AMD EPYC), summing to 43 s.", "Its runs, timed or not, include those on the perfect crystal, and the semilocal search for the defect's structures."]}}